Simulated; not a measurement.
{"formula": "Ga4SnS7", "space_group": "Pc", "property": "the gap's shift by zero-point motion and by warming, and its slope", "method": {"name": "the gap with temperature, starting from the crystal as relaxed in r²SCAN", "program": "VASP 6.6.1; our DFT code; the learned potential PET-OMAD", "settings": {"functional": "r2SCAN"}, "run_in": "r²SCAN", "in_general": "Second-order perturbation theory (Allen, Heine and Cardona, non-adiabatic) shifts the ground state's band edges by PBEsol's or r²SCAN's harmonic phonons, corrected for long polar waves. Thermal expansion comes from a learned potential, which relaxes the crystal itself, and its effect from the ground state's method. Anharmonicity, spin–orbit coupling and excitons are omitted. PBE's zero-point shifts mostly lie within 25% of measured ones (Miglio and others, 2020), and slopes are usually too gentle. A run that names no functional takes r²SCAN where the tool allows that for the crystal, and otherwise PBEsol. In our tests on 15 crystals, r²SCAN's zero-point shifts were 40% over measured ones at the median. PBEsol's shifts are ABINIT's or Quantum ESPRESSO 7.5's, with our own pseudopotentials. r²SCAN's are VASP's, from displaced supercells. Our scripts join the sums and work out α, the expansion, supercells' force constants and, outside ABINIT, the longest waves."}, "caution": "Some of these results are doubtful; see the notes after them.", "values": {"zero-point_shift_of_the_gap_with_r²SCAN's_phonons_in_meV": null, "shift_of_the_gap_at_300_K_from_the_static_crystal's_with_r²SCAN's_phonons_in_meV": null, "change_of_the_gap_with_temperature_near_300_K_with_r²SCAN's_phonons_in_meV/K": null, "change_of_the_gap_with_temperature_near_300_K_at_a_fixed_lattice_with_r²SCAN's_phonons_in_meV/K": null, "zero-point_shift_of_the_gap_at_a_fixed_lattice_with_r²SCAN's_phonons_in_meV": null, "shift_of_the_gap_at_300_K_at_a_fixed_lattice_with_r²SCAN's_phonons_in_meV": null, "band_gap_at_300_K_with_r²SCAN's_phonons_in_eV": null, "Fröhlich_coupling_α_of_the_more_strongly_coupled_carrier_with_r²SCAN's_phonons": null}, "structure": {"cell": {"a": 7.31, "b": 6.42, "c": 12.515, "beta": 106.36}, "sites": [["Ga", "2a", 0, 0.0605, 0], ["Ga", "2a", 0.2491, 0.4251, 0.508], ["Ga", "2a", 0.3703, 0.2469, 0.2424], ["Ga", "2a", 0.5044, 0.0726, 0.0022], ["Sn", "2a", 0.8489, 0.3677, 0.1984], ["S", "2a", 0.0916, 0.0642, 0.1915], ["S", "2a", 0.2163, 0.2435, 0.9294], ["S", "2a", 0.3629, 0.4198, 0.6924], ["S", "2a", 0.4771, 0.2628, 0.4367], ["S", "2a", 0.6029, 0.0608, 0.1935], ["S", "2a", 0.7325, 0.2586, 0.9565], ["S", "2a", 0.9626, 0.2702, 0.4358]], "relaxed_in": "r²SCAN", "starting_structure": "a measured one from the Crystallography Open Database"}, "notes_on_the_results": {"notes": ["The gap with temperature, by the non-adiabatic theory of Allen, Heine and Cardona in VASP, with r²SCAN's electrons and harmonic phonons in the ground state's own cell: not settled. In r²SCAN a phonon branch is imaginary or nearly so between the wave vectors that were calculated. Either the crystal is close to a distortion or the interpolation fails, and harmonic averages can't be trusted. What was calculated follows, but may be far off, and counts as no value. Between the ground state's band edges this calculation has a gap of 2.69 eV.", "At a fixed lattice, zero-point motion moves the valence edge (at the zone-boundary point k = (0.5, 0, 0)) by +98 meV and the conduction edge (at Γ) by −94, and so the gap by −192. At 300 K these are +308, −230 and −538 meV.", "For comparison, the long-range field of polar phonons alone would bind a hole by 79 meV (α = 3.9, with ⟨√m⟩² = 1.7 electron masses), and an electron by 41 meV (α = 2, with ⟨√m⟩² = 0.46 electron masses). That is Fröhlich's αħω, with ε∞ = 5.6, ε₀ = 13.9 and a mean polar phonon of 21 meV. The Born charges and ε∞ are by perturbation theory in our DFT code, with r²SCAN.", "The phonons' mean energy is 27 meV. The atoms' root mean square displacements along one axis at 0 and 300 K are, in pm: S 5.6 and 14.5; Ga 4.5 and 12.5; Sn 5.0 and 17.8.", "The thermal expansion is left out, since in the learned potential PET-OMAD, which relaxes the structure in place of DFT, some modes change so steeply with strain that the approximation fails by 300 K, as it does near a soft mode or in a very anharmonic crystal. Taken at face value it gives a mean linear coefficient of 18.2 × 10⁻⁶/K.", "Without the expansion there are no totals. At a fixed lattice, the gap changes by −1.438 meV/K near 300 K. None of these shifts is settled.", "The phonons were calculated in one supercell, of 48 atoms and with one wave vector for its electrons, and interpolated to a mesh of 12×12×6, with a correction for longer polar waves. Halving that mesh moves the shifts at 0 and 300 K by 24 and 48 meV, and the slope by 0.26 meV/K, so they are rough. The sum's broadening, of 20 meV, makes the polar phonons' part of the slope a tenth or two too steep. The interpolation has the atoms' dipoles but not their quadrupoles, which overstates the piezoelectric coupling to sound, and can steepen the gap's fall by a few hundredths of a meV/K. Some phonons come out imaginary or next to zero from the interpolation, and the imaginary ones are left out.", "A second run, in a supercell of 96 atoms, didn't finish."]}, "run_times": {"this_calculation": ["Our DFT code, r²SCAN single point (24 atoms, 36 k-points): 17 s on 4 vCPUs (AMD EPYC).", "Our DFT code, r²SCAN DFPT permittivity and Born charges with their ground state (24 atoms, 36 k-points, further k-points of its own for the field's response): 62 s on 16 vCPUs (AMD EPYC).", "The learned potential PET-OMAD, relaxation, and quasi-harmonic phonons in supercells (24-atom unit cell): 3.6 min on 16 vCPUs (AMD EPYC).", "Our DFT code, r²SCAN single point with band energies (24 atoms, 24 k-points, bands at 5 k-points): 21 s on 4 vCPUs (AMD EPYC)."]}}